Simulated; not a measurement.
{"material": "amorphous SiO₂/largely crystalline HfO₂ with an oxide layer of 75% Dy and 25% Cs", "family": "dipole layers between amorphous silica and largely crystalline hafnia", "design": {"dopant": "Dy", "codopant": "Cs", "share": 25}, "added_cations_1e14_per_cm2": {"Cs": 1.81, "Dy": 5.44}, "method": "Learned potentials made this structure. NEP89 quenched the two films, and PET-MAD relaxed them, and then, with every mass set to 25 u, melted the middle of the stack at 5000 K, held it at 3200 K for 4.5 ps, cooled it to 1400 K in 9 ps and then to 100 K, and relaxed it. r²SCAN in our DFT code at 500 eV (PAW, Γ point, dipole correction) then relaxed it for up to 12 steps, towards 0.12 eV/Å. Atoms tagged 0 stayed where the potentials put them, and those tagged 2 moved as one body. The undoped stacks' and crystalline oxides' values were calculated beforehand in our DFT code, with the same PAW files. A threshold shift is the vacuum step of a blank, which is the same stack with a layer of HfO₂, less this stack's. The learned potential is poor for open 4f shells, so it melted Y in place of Dy, and only the DFT relaxation tells the two apart. There Dy is trivalent, with its 4f electrons held in the core, so their levels are left out of the gap.", "check_against_measurements": "This method missed its check: for six elements, differences between mean shifts were 0.32 V off, where 0.25 was allowed and predicting no change gives 0.44. That supports a large change's direction, and not its size. The other quantities are unchecked. No measured shift was compared for Cs. Measured with Dy alone, in other stacks: about −0.25 V from a 1 nm cap, of which an unknown share reached the interface (Van Elshocht et al., Journal of Vacuum Science and Technology B 27, 209, 2009).", "limits": "There is no silicon channel, gate metal or fixed charge, and the layer was put at the interface by hand. The potentials have no explicit long-range electrostatics. PET-MAD's energies favour large dipoles more than r²SCAN's do, so it probably exaggerates differences between layers. The slab's free faces can set its gap. The melt's height is fixed by an assumed volume for each oxide, which the added thickness mostly repeats.", "note": "This is one small glass. Its step scatters from glass to glass by 0.6 to 1.2 V, depending on the layer, so only the mean of many is a prediction. A state's shares are as our DFT code divides it among the atoms, and another division would give other shares.", "caution": "Some of these results are doubtful; see the notes after them.", "zero_of_the_shifts": "The blank only adds HfO₂ to HfO₂, which should shift nothing, yet its vacuum step lies 0.26 ± 0.05 V from that of the stack with no layer, for an unknown cause. So the zero of these shifts is unsure by about that much, and those from the blank were mostly more negative than the measured ones.", "threshold_shift_of_all_cells_V": {"mean": -0.76, "standard_error": 0.079, "cells": 125, "mean_from_the_stack_with_no_layer": -0.489}, "r2SCAN": {"vacuum_step_hafnia_less_silica_eV": -1.045, "slab_gap_eV": 4.005, "highest_filled_state_shares": {"Si": 0.04, "O": 0.96, "Hf": 0.0, "Dy": 0.0, "Cs": 0.0}, "lowest_empty_state_shares": {"Si": 0.0, "O": 0.47, "Hf": 0.45, "Dy": 0.07, "Cs": 0.01}, "threshold_shift_V": -1.047, "largest_force_left_eV_per_angstrom": 0.109, "dopants": {"Cs": {"effective_coordination_number": 9.26, "oxygen_bond_angstrom": 3.13, "share_of_its_oxygens_on_Si": 0.75, "share_of_its_oxygens_on_Hf": 0.3}, "Dy": {"effective_coordination_number": 5.4, "oxygen_bond_angstrom": 2.285, "share_of_its_oxygens_on_Si": 0.36, "share_of_its_oxygens_on_Hf": 0.64}}, "Si_O_Si_bridges": 44, "oxygens_on_one_Si": 9, "O_O_bonds": 0}, "structure_from_the_learned_potentials": {"cell_angstrom": [10.5, 10.5, 29.0], "elements": "Si O Si Si Si O O O O Si O O Si O O O O O Si O O Si O O Si Si O Si O Si O O O O Si O O Si O Si O O O Si Si O Si Si Si O Si O O O Si O O O O O O O O Si O O O O O Si O O O Hf Hf Hf Hf Hf Hf O Hf O Hf O O O O O Hf Hf O O O O Hf O O O Hf O O O O O Hf O O O O Hf Hf Hf Hf O O O O O O O O Hf O Hf O O O Hf O O O O Hf O O O O Hf O Hf O O Hf O O Dy Cs Dy Dy Dy O Dy O Cs O O O O O O O Dy", "tags": "111101100011101111100011001001100010010001111001001111000110010000110111121221211111212122211222211112121211212212112211112112211122112222221222111111111111111111", "positions_angstrom": [[7.628, 8.958, 11.768], [7.842, 0.098, 11.841], [5.616, 6.164, 10.968], [2.403, 7.465, 9.443], [8.864, 7.868, 6.244], [0.044, 2.563, 12.312], [1.485, 6.387, 10.24], [5.533, 2.681, 6.581], [7.373, 4.471, 5.941], [2.384, 2.802, 8.796], [3.848, 9.649, 12.786], [9.306, 3.444, 9.923], [6.592, 3.773, 12.564], [10.433, 10.126, 8.472], [4.747, 9.921, 10.26], [8.686, 1.093, 9.701], [8.302, 8.514, 10.314], [3.406, 1.742, 9.589], [7.819, 7.349, 9.282], [9.747, 3.645, 5.292], [7.304, 3.575, 8.385], [9.928, 2.061, 5.672], [6.572, 5.326, 12.017], [6.075, 8.742, 11.97], [4.35, 5.27, 8.701], [6.373, 3.944, 7.091], [2.82, 8.575, 10.546], [0.784, 9.171, 7.46], [3.167, 4.187, 8.582], [1.068, 6.001, 11.741], [10.37, 4.927, 11.585], [6.188, 0.344, 5.562], [8.029, 0.079, 7.408], [1.421, 7.861, 8.145], [0.035, 3.43, 10.953], [2.064, 2.247, 7.333], [4.922, 0.519, 7.915], [3.919, 0.202, 14.043], [10.311, 8.581, 6.323], [8.949, 4.845, 6.074], [3.718, 6.763, 8.78], [8.429, 8.038, 12.873], [0.389, 7.218, 12.593], [8.592, 4.44, 8.929], [4.744, 0.803, 9.486], [1.906, 10.106, 6.776], [2.13, 1.106, 6.2], [7.508, 1.345, 10.812], [5.07, 1.144, 6.415], [5.334, 5.141, 7.432], [4.419, 8.804, 11.419], [4.448, 7.089, 11.613], [6.087, 1.504, 10.07], [8.422, 5.883, 9.63], [7.746, 10.481, 5.802], [3.649, 1.097, 5.616], [9.071, 6.394, 5.568], [5.006, 4.909, 10.133], [5.128, 3.231, 12.991], [9.815, 1.931, 7.301], [0.899, 1.515, 5.201], [3.394, 10.021, 15.439], [9.45, 4.824, 7.631], [9.256, 0.728, 8.24], [8.181, 7.773, 7.728], [7.981, 8.925, 5.362], [2.209, 5.27, 12.58], [7.519, 2.729, 11.696], [8.751, 1.072, 5.085], [9.631, 7.227, 13.66], [6.284, 7.086, 9.766], [1.257, 3.026, 9.945], [3.849, 8.556, 18.688], [7.109, 9.163, 23.486], [10.067, 9.375, 16.42], [8.859, 6.579, 22.387], [5.357, 1.327, 22.385], [5.411, 7.226, 17.978], [5.357, 6.576, 22.388], [2.838, 1.402, 13.881], [3.598, 5.117, 19.866], [5.09, 1.005, 20.224], [8.773, 2.087, 17.842], [2.06, 6.486, 20.136], [1.856, 10.458, 23.856], [7.341, 3.091, 18.928], [0.112, 5.17, 21.908], [9.172, 9.096, 20.281], [0.108, 9.165, 23.487], [1.857, 6.577, 22.392], [0.104, 10.419, 21.903], [1.328, 5.986, 17.103], [8.994, 3.301, 16.244], [3.606, 10.414, 21.901], [0.108, 3.913, 23.489], [7.109, 2.44, 22.097], [1.855, 2.764, 23.912], [5.386, 6.334, 20.156], [7.022, 4.927, 19.804], [1.611, 9.199, 19.705], [8.517, 6.316, 20.228], [8.859, 8.014, 23.914], [9.775, 4.032, 18.67], [5.357, 10.455, 23.858], [8.23, 7.957, 19.094], [0.109, 7.696, 22.097], [6.68, 1.468, 17.099], [1.813, 1.23, 20.269], [8.856, 10.456, 23.862], [3.402, 10.337, 19.748], [8.859, 1.328, 22.387], [3.608, 9.163, 23.485], [10.448, 10.422, 19.697], [1.858, 8.017, 23.915], [3.696, 6.024, 17.986], [3.88, 0.719, 17.982], [7.11, 10.413, 21.901], [3.607, 7.689, 22.1], [5.316, 7.944, 16.216], [9.501, 5.744, 14.4], [0.485, 1.716, 18.099], [5.441, 2.201, 18.657], [0.107, 2.447, 22.094], [2.807, 4.435, 16.767], [1.345, 9.14, 17.139], [7.109, 7.69, 22.098], [8.855, 5.205, 23.859], [2.057, 7.607, 18.428], [9.385, 1.648, 20.086], [6.54, 8.818, 18.473], [5.358, 2.763, 23.911], [3.604, 5.162, 21.905], [0.593, 2.975, 19.667], [2.311, 3.836, 18.938], [7.105, 5.164, 21.903], [3.607, 2.44, 22.098], [5.356, 5.205, 23.861], [3.606, 3.912, 23.489], [8.859, 2.764, 23.914], [1.855, 1.329, 22.383], [7.081, 6.008, 18.067], [5.358, 8.014, 23.912], [7.108, 3.911, 23.487], [1.858, 5.206, 23.868], [3.988, 4.542, 15.145], [2.997, 3.552, 13.479], [0.689, 10.247, 11.774], [9.567, 3.528, 14.116], [1.879, 1.09, 16.207], [5.75, 2.911, 15.317], [7.387, 3.725, 14.009], [5.323, 10.052, 16.629], [10.033, 8.208, 14.853], [2.936, 7.347, 14.531], [5.358, 0.799, 14.615], [9.466, 7.607, 17.595], [5.167, 3.828, 19.851], [1.595, 3.339, 15.593], [4.428, 3.186, 17.198], [10.499, 0.544, 15.472], [9.116, 10.437, 17.935], [9.698, 5.472, 16.976]]}, "structure_after_r2SCAN": {"cell_angstrom": [10.5, 10.5, 29.0], "elements": "Si O Si Si Si O O O O Si O O Si O O O O O Si O O Si O O Si Si O Si O Si O O O O Si O O Si O Si O O O Si Si O Si Si Si O Si O O O Si O O O O O O O O Si O O O O O Si O O O Hf Hf Hf Hf Hf Hf O Hf O Hf O O O O O Hf Hf O O O O Hf O O O Hf O O O O O Hf O O O O Hf Hf Hf Hf O O O O O O O O Hf O Hf O O O Hf O O O O Hf O O O O Hf O Hf O O Hf O O Dy Cs Dy Dy Dy O Dy O Cs O O O O O O O Dy", "tags": "111101100011101111100011001001100010010001111001001111000110010000110111121221211111212122211222211112121211212212112211112112211122112222221222111111111111111111", "positions_angstrom": [[7.619, 9.032, 11.737], [7.936, 0.146, 11.868], [5.693, 6.199, 10.908], [2.345, 7.366, 9.43], [8.864, 7.868, 6.244], [-0.063, 2.424, 12.231], [1.364, 6.216, 10.056], [5.533, 2.681, 6.581], [7.373, 4.471, 5.941], [2.384, 2.802, 8.796], [3.824, 9.742, 12.62], [9.377, 3.451, 9.837], [6.763, 3.866, 12.401], [10.433, 10.126, 8.472], [4.444, 9.772, 10.03], [8.666, 1.107, 9.673], [8.326, 8.523, 10.316], [3.418, 1.754, 9.585], [7.853, 7.364, 9.277], [9.747, 3.645, 5.292], [7.304, 3.575, 8.385], [9.928, 2.061, 5.672], [6.751, 5.418, 11.878], [6.046, 8.963, 11.758], [4.35, 5.27, 8.701], [6.373, 3.944, 7.091], [2.714, 8.323, 10.682], [0.784, 9.171, 7.46], [3.167, 4.187, 8.582], [0.986, 5.999, 11.604], [10.384, 4.799, 11.683], [6.188, 0.344, 5.562], [8.029, 0.079, 7.408], [1.421, 7.861, 8.145], [0.022, 3.34, 10.931], [2.064, 2.247, 7.333], [4.922, 0.519, 7.915], [3.964, 0.336, 13.827], [10.311, 8.581, 6.323], [8.949, 4.845, 6.074], [3.718, 6.763, 8.78], [8.318, 8.118, 12.906], [0.212, 7.257, 12.267], [8.593, 4.451, 8.92], [4.685, 0.729, 9.473], [1.906, 10.106, 6.776], [2.13, 1.106, 6.2], [7.512, 1.319, 10.8], [5.07, 1.144, 6.415], [5.334, 5.141, 7.432], [4.374, 8.789, 11.334], [4.588, 7.113, 11.642], [6.029, 1.269, 10.187], [8.452, 5.893, 9.635], [7.746, 10.481, 5.802], [3.649, 1.097, 5.616], [9.071, 6.394, 5.568], [5.022, 4.932, 10.133], [5.285, 3.368, 12.814], [9.815, 1.931, 7.301], [0.899, 1.515, 5.201], [3.431, 10.173, 15.229], [9.45, 4.824, 7.631], [9.256, 0.728, 8.24], [8.181, 7.773, 7.728], [7.981, 8.925, 5.362], [2.196, 5.452, 12.478], [7.537, 2.796, 11.463], [8.751, 1.072, 5.085], [9.664, 7.397, 13.523], [6.301, 7.108, 9.68], [1.295, 3.004, 9.974], [4.12, 8.789, 18.069], [7.517, 9.342, 23.015], [10.157, 9.655, 16.079], [9.267, 6.758, 21.916], [5.765, 1.506, 21.914], [5.736, 7.333, 17.434], [5.765, 6.755, 21.918], [2.947, 1.59, 13.661], [3.971, 5.289, 19.409], [5.49, 1.132, 19.773], [9.02, 2.256, 17.54], [2.455, 6.675, 19.749], [2.264, 10.637, 23.385], [7.584, 3.201, 18.584], [0.52, 5.349, 21.437], [9.658, 9.293, 19.779], [0.516, 9.344, 23.016], [2.265, 6.756, 21.921], [0.513, 10.598, 21.432], [1.473, 6.273, 16.861], [9.224, 3.552, 16.037], [4.014, 10.594, 21.43], [0.516, 4.092, 23.018], [7.517, 2.619, 21.626], [2.264, 2.943, 23.442], [5.76, 6.521, 19.669], [7.382, 5.089, 19.347], [2.074, 9.319, 19.526], [8.845, 6.56, 19.701], [9.267, 8.193, 23.443], [9.938, 4.257, 18.49], [5.765, 10.634, 23.387], [8.445, 8.287, 18.763], [0.517, 7.875, 21.626], [6.804, 1.669, 16.677], [2.19, 1.408, 19.794], [9.264, 10.635, 23.391], [3.771, 10.493, 19.333], [9.267, 1.507, 21.916], [4.016, 9.342, 23.014], [10.943, 10.59, 19.16], [2.266, 8.196, 23.444], [3.956, 6.24, 17.551], [4.094, 0.972, 17.61], [7.518, 10.592, 21.43], [4.015, 7.868, 21.629], [5.611, 8.105, 15.713], [9.59, 5.983, 14.36], [0.712, 1.976, 17.735], [5.669, 2.396, 18.257], [0.515, 2.626, 21.623], [2.926, 4.675, 16.445], [1.273, 9.589, 17.204], [7.517, 7.869, 21.627], [9.263, 5.384, 23.388], [2.339, 7.821, 18.126], [9.741, 1.76, 19.701], [6.707, 8.98, 18.051], [5.766, 2.942, 23.44], [4.012, 5.342, 21.434], [0.824, 3.204, 19.364], [2.531, 4.083, 18.589], [7.513, 5.343, 21.432], [4.015, 2.619, 21.627], [5.764, 5.384, 23.39], [4.014, 4.091, 23.018], [9.267, 2.943, 23.444], [2.263, 1.508, 21.912], [7.354, 6.042, 17.537], [5.766, 8.194, 23.441], [7.516, 4.09, 23.016], [2.266, 5.386, 23.397], [4.113, 4.768, 14.839], [3.16, 3.739, 13.224], [0.739, 10.245, 11.787], [9.827, 3.716, 13.972], [2.03, 1.365, 15.929], [5.877, 3.025, 15.041], [7.599, 3.786, 13.805], [5.463, 10.189, 16.309], [10.33, 8.503, 14.471], [2.946, 7.516, 14.299], [5.427, 0.902, 14.33], [9.439, 7.905, 17.107], [5.499, 4.008, 19.49], [1.714, 3.592, 15.228], [4.563, 3.441, 16.885], [10.659, 0.82, 15.161], [9.187, 10.683, 17.539], [9.752, 5.726, 16.755]]}, "notes_on_the_results": {"known_limit": "Where our DFT code holds a lanthanide's 4f shell in the core, it uses pslibrary's PAW files with an added f projector. That projector was set by agreement with VASP, so a repeat in VASP isn't wholly independent. "}, "run_times": ["melt and quench of 2 cells with the learned potential PET-MAD, 64 runs (162 atoms): 1,912 to 5,877 s each on 4 vCPUs (AMD EPYC, Intel Xeon).", "r²SCAN relaxation in our DFT code, 126 runs (162 atoms): 134 to 1,678 s each on 16 vCPUs (AMD EPYC, Intel Xeon).", "HSE06 single point in our DFT code, 4 runs (162 atoms): 499 to 772 s each on 16 vCPUs (AMD EPYC)."]}